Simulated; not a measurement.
{"material": "amorphous Ti₅₉Ta₃₃Ni₈", "nominal_atomic_percent": {"Ni": 8.0, "Ta": 33.0, "Ti": 59.0}, "how_its_cells_were_made": "The learned potential PET-MAD-S 1.6 cooled 6 melts of about 100 atoms (starting temperature 1900 to 2300 K) at 15 to 54 K/ps, with its pressure corrected to DFT's, to 45% of their starting temperature, and then to 300 K in a few ps. VASP, in r²SCAN at one k-point, without spin, then relaxed each glass's atoms and volume at 0 K. So fast a quench leaves more disorder than a real glass has, and the composition may really crystallise or unmix.", "cell": "Number 4 of 5. One cell's values scatter about the glass's.", "atoms_in_the_cell": {"Ni": 8, "Ta": 34, "Ti": 60}, "structure": {"method": "A learned potential's quench, relaxed in r²SCAN by VASP.", "cubic_cell_side_angstrom": 12.047, "positions_angstrom": {"Ni": [[2.45, 11.64, 2.15], [10.88, 11.22, 0.29], [3.87, 7.57, 1.1], [7.9, 5.65, 9.48], [7.69, 3.6, 1.45], [6.01, 10.55, 8.15], [4.36, 4.07, 10.87], [6.33, 7.65, 9.22]], "Ta": [[8.02, 10.72, 3.92], [9.98, 1.95, 9.09], [5.77, 5.36, 8.15], [4.27, 6.04, 3.42], [3.4, 10.32, 12.02], [6.17, 11.4, 11.08], [0.95, 9.72, 3.92], [0.03, 4.3, 11.4], [0.13, 6.9, 0.1], [3.5, 10.12, 7.16], [0.95, 8.44, 6.56], [9.43, 4.08, 10.97], [4.07, 0.94, 0.28], [7.62, 7.03, 11.62], [6.25, 3.08, 6.58], [2.5, 5.12, 0.56], [2.23, 0.83, 7.41], [8.3, 8.15, 2.3], [3.67, 0.02, 9.66], [4.63, 9.3, 9.71], [2.46, 3.99, 3.51], [1.45, 1.1, 4.46], [3.34, 7.33, 8.24], [0.78, 9.46, 1.2], [11.56, 1.59, 6.7], [8.49, 3.08, 4.17], [0.03, 4.98, 2.32], [6.52, 0.99, 4.59], [6.42, 5.75, 5.35], [1.87, 7.23, 2.48], [0.05, 0.07, 9.23], [0.46, 7.22, 9.12], [2.5, 7.8, 11.11], [1.49, 2.38, 1.48]], "Ti": [[8.68, 1.64, 6.49], [11.31, 1.62, 11.69], [1.26, 5.69, 7.19], [5.67, 11.04, 2.13], [8.02, 7.95, 5.03], [0.57, 11.02, 6.37], [2.34, 2.56, 10.89], [5.81, 8.92, 0.33], [8.14, 1.6, 11.38], [10.61, 9.13, 8.24], [5.63, 10.37, 5.15], [5.47, 2.03, 10.1], [3.28, 11.4, 4.89], [9.19, 0.77, 2.25], [0.67, 2.88, 8.9], [10.42, 9.2, 5.31], [9.56, 11.42, 10.37], [9.77, 5.65, 4.12], [1.63, 3.35, 6.25], [10.3, 10.17, 2.6], [8.34, 7.27, 7.67], [9.86, 8.63, 0.16], [1.82, 9.91, 9.12], [3.4, 8.02, 5.18], [3.88, 2.24, 5.49], [4.06, 1.32, 2.97], [3.83, 5.19, 6.12], [4.82, 6.38, 10.68], [3.56, 9.5, 2.74], [0.03, 0.14, 2.25], [5.78, 8.1, 6.84], [9.67, 5.9, 1.08], [7.59, 3.21, 8.97], [5.86, 8.31, 3.27], [11.13, 7.65, 2.9], [0.82, 6.23, 4.71], [7.99, 10.08, 6.82], [1.37, 12.01, 11.68], [7.97, 9.31, 9.82], [10.42, 0.02, 4.65], [10.06, 3.19, 1.54], [2.26, 5.18, 9.72], [11.93, 9.52, 10.72], [10.06, 11.56, 7.48], [10.78, 4.77, 8.55], [5.15, 0.57, 7.27], [4.39, 3.43, 1.27], [8.57, 4.6, 6.67], [5.69, 3.56, 3.65], [5.62, 6.01, 1.14], [11.15, 4.2, 5.82], [3.72, 3.18, 8.17], [8.13, 10.57, 0.75], [9.96, 6.91, 10.16], [6.55, 1.52, 1.75], [11.49, 2.55, 3.75], [10.8, 6.71, 6.56], [7.46, 5.52, 2.87], [6.72, 4.18, 11.45], [7.52, 0.41, 8.8]]}}, "density": {"method": "The volume that VASP's r²SCAN gave after the learned potential's quench.", "known_error": "Against 31 measured amorphous metals it was 3% high on average, and its root-mean-square error in a change was 9%.", "g_per_cm3": 9.02}, "resistivity": {"method": "Calculated by the Kubo–Greenwood formula, in r²SCAN without spin, by our plane-wave PAW DFT code, at 500 eV on a shifted 3×3×3 mesh. The formula's delta function is broadened to a half-width of 0.1 eV at 1/e of its height. The conductivity is averaged over the axes. The structure is VASP's relaxed one, with no thermal motion, so the temperature enters only by the Fermi function. Spin–orbit coupling, localisation beyond the cell, and a real sample's impurities, voids and surfaces are left out.", "known_error": "It narrowly missed our bar on 93 measured amorphous metals with under 40% of Mn, Fe and Co. It was about 10% low on average, and the root-mean-square error of the logarithm was 26% (32% among films), against 53% for one constant. By a split made afterwards, the 71 that are based on transition metals give 21% against 28%, with 83% of clearly different pairs in the right order, where our bar is 85%. All ten that measure over 300 µΩ cm came out at 0.4 to 0.7 of that. Only one of the 93 held nitrogen, and none was a boride or phosphide of an early transition metal.", "cautions": ["Some of these results are doubtful; see the notes after them."], "at_300_k_microohm_cm": 171.0, "at_other_broadenings_microohm_cm": {"0.05 eV": 174.0, "0.2 eV": 163.0, "0.4 eV": 151.0}, "notes_on_the_results": {"cautions": ["In this cell, the program found no broadening at which the conductivity is level at 300 K.", "Among the checked alloys that were calculated at 100 to 200 µΩ cm, one constant did as well as this method (22%), so a small difference from another such alloy may not be real."]}}, "density_of_states": {"method": "Our sums over the same levels, in r²SCAN without spin, by our plane-wave PAW DFT code, each broadened by exp(−x²/s²) with s = 0.15 eV, and counting both spins.", "known_error": "It wasn't checked against measurements. A measured Sommerfeld coefficient is larger than the bare one, by the electrons' coupling to vibrations and spins.", "at_the_fermi_level_per_ev_and_atom": 1.0}, "run_times": ["r²SCAN ground state and Kubo–Greenwood sums in our DFT code (102 atoms): 400 s on 16 vCPUs (AMD EPYC)."]}